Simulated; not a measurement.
{"formula": "Cs2MnGeCl6", "space_group": "Fm-3m", "property": "relaxed structure and formation energy", "method": {"name": "r²SCAN+U+rVV10 (U = 1.7 eV on Mn)", "program": "our DFT code", "known_error": "On oxides and halides with a U in our tests, it missed measured formation enthalpies by 0.03 eV per atom and volumes by 2% on average. Its competing phases and elements may have used any of our builds. Put on one zero, their energies agreed within 0.13 meV per atom in nine of ten, but about one magnetic run in fifty ended in another state."}, "notes": ["A learned potential took the relaxation's first steps, and DFT finished it. No distortion of lower symmetry was looked for, except any that an order of spins or orbitals brings, so the crystal may be unstable against one.", "The hull is built from a list of measured and predicted phases of these elements, in the same method. Most of those were relaxed by a learned potential and then loosely by DFT, which in a few left the potential's cell as it was.", "The energies of the metals with a U, and of O₂, F₂ and Cl₂, each have a shift that is fitted to measured formation enthalpies.", "The formation energy is relative to bcc Cs, Mn's fitted energy, diamond Ge and Cl₂'s fitted energy.", "Our list of phases has no other structure of this formula, so none was compared.", "Its gap is called direct or indirect in the zone of the magnetic cell, which is twice as large as the crystal's primitive cell and folds its bands.", "In our tests on five chlorides and bromides, the gap in r²SCAN with a U was up to 1.5 eV too narrow.", "r²SCAN+U+rVV10 can choose the wrong magnetic order, or give one to a crystal that really has none."], "values": {"formation_energy_eV_per_atom": -1.735, "energy_above_hull_meV_per_atom": 21, "band_gap_eV": 2.88, "gap_is_direct": false, "least_direct_gap_eV": 2.96, "density_g_per_cm3": 3.64, "volume_Å3_per_atom": 27.63, "magnetic_order": "antiferromagnetic", "kind_of_order_is_decided_in_this_method": true, "net_moment_μB_per_formula_unit": 0.0, "dimensions_of_bonding": 3, "is_polar": false, "nearest_neighbours_Å": {"Mn–Cl": 2.53, "Ge–Cl": 2.64, "Cs–Cl": 3.66}, "neighbours": {"Cs": "12 Cl at 3.66 Å [CsCl₁₂ cuboctahedron]", "Mn": "6 Cl at 2.53 Å [MnCl₆ octahedron]", "Ge": "6 Cl at 2.64 Å [GeCl₆ octahedron]", "Cl": "1 Mn at 2.53 Å, 1 Ge at 2.64 Å (Mn–Cl–Ge 180°) and 4 Cs at 3.66 Å"}, "lowest_mixture_of_other_formulas": [{"formula": "CsGeCl3", "space_group": "R3m", "share_of_atoms": 0.5, "formation_energy_eV_per_atom": -1.531, "structure_is_from": "the Materials Project"}, {"formula": "CsMnCl3", "space_group": "R-3m", "share_of_atoms": 0.5, "formation_energy_eV_per_atom": -1.982, "structure_is_from": "the Materials Project"}], "energy_above_that_mixture_meV_per_atom": 21}, "structure": {"cell": {"a": 10.339}, "sites": [["Cs", "8c", 0.25, 0.25, 0.25], ["Mn", "4a", 0, 0, 0], ["Ge", "4b", 0.5, 0.5, 0.5], ["Cl", "24e", 0.2446, 0, 0]], "relaxed_in": "r²SCAN+U+rVV10 (U = 1.7 eV on Mn)", "before_relaxation": {"source": "a calculated one from the Open Quantum Materials Database", "space_group": "Fm-3m", "cell": {"a": 10.425}, "sites": [["Cs", "8c", 0.25, 0.25, 0.25], ["Mn", "4a", 0, 0, 0], ["Ge", "4b", 0.5, 0.5, 0.5], ["Cl", "24e", 0.2431, 0, 0]]}}, "repeats": [{"of": "relaxation and ground state", "report": ["VASP relaxed Cs₂MnGeCl₆ again in r²SCAN+U+rVV10, from our DFT code's structure but with its own starting spins, with VASP's own PAW files. Our DFT code's values are in brackets.", "It has space group Fm-3m, with a = 10.337 Å (10.339 Å), and no atom shifted by more than 0.002 Å within the cell.", "Formation energy: −1.727 eV per atom (−1.735).", "Volume: 27.61 Å³ per atom (27.63).", "Gap: 2.86 eV (2.88).", "Net moment: 0.00 μB per formula unit (0.00).", "Largest site moment: 4.47 μB (4.46).", "VASP's U acts within its atomic spheres, on other orbitals than our DFT code's, so the codes differ more than they would without a U. VASP's fitted energies for Mn and Cl were matched to our DFT code's results, so the formation energies agree partly by construction.", "Magnetism: antiferromagnetic, with no net moment. Spins are opposed in half of the Mn–Mn pairs at 7.31 Å and in all at 10.34 Å. The spins form alternating (111) layers, 6.0 Å apart. The moments within atomic spheres, whose radii are about 0.4 of each atom's shortest bond and so grow with it, are Mn ±4.47 μB. With these spins parallel, the net moment is 5.00 μB per formula unit, which counts the spin outside the spheres too.", "This is the lowest state found from three collinear starts. On the structure relaxed from parallel spins, rougher runs with fewer k-points give the states these energies in meV per Mn, by the share of Mn–Mn pairs that are opposed: this order (half at 7.31 Å), −15.3; 2/3 at 7.31 Å, −0.5; parallel, 0. With the full k-points, and relaxed only where that promised a gain, this state lies 6.9 meV per Mn below parallel spins. Relaxing this order promised next to no gain, so its structure is the one to which the parallel start relaxed."], "run_times": {"this_calculation": ["The learned potential PET-OMat, finite-difference Hessian to precondition DFT's relaxation (10 atoms): 11 s on 4 vCPUs (AMD EPYC)."]}}], "notes_on_the_results": {"notes": ["Through its 6 Cl, Mn shares corners with 6 Ge. Through its 6 Cl, Ge shares corners with 6 Mn. That count leaves out Cs.", "Occupations of the d shells' natural orbitals, out of 1 for each spin, with U = 1.7 eV on Mn: Mn, majority 1.00 × 3, 0.99 × 2 and minority 0.10 × 2, 0.03 × 3."]}, "run_times": {"relaxation_and_ground_state": ["The learned potential PET-OMat, first guess at the structure, which DFT may not use (10 atoms): 8 s on 4 vCPUs (AMD EPYC).", "Our DFT code, r²SCAN+U+rVV10 single point, 5 runs (spin-polarised): from 11 s (10 atoms, 5×5×5 k-mesh) to 21 s (20 atoms, 32 k-points, light settings) on 4 vCPUs, summing to 75 s.", "Our DFT code, r²SCAN+U+rVV10 single point, 2 runs (20 atoms, spin-polarised): 6 s (32 k-points, light settings) and 16 s (108 k-points) on 16 vCPUs (Intel Xeon).", "Our DFT code, r²SCAN+U+rVV10 relaxation (10 atoms, 3×3×3 k-mesh, spin-polarised, 4 steps): 19 s on 4 vCPUs (Intel Xeon).", "Our DFT code, r²SCAN+U+rVV10 single point with band energies, 2 runs (20 atoms, 108 k-points, spin-polarised): 23 s (bands at 27 k-points) and 35 s (bands at 24 k-points) on 16 vCPUs (Intel Xeon).", "Together these used 28 vCPU-minutes."]}}